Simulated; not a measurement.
{"formula": "La3ScO6", "space_group": "R-3", "property": "surface energy and band edges", "of": {"face": "(0 1 -1 2)", "termination": "O (out of LaO2), with LaO (out of LaO2) at 1.21 Å and La at 1.41 Å beneath it as cut"}, "method": {"name": "r²SCAN on a slab, with HSE06 for the band edges that are marked so", "program": "dft", "known_error": "In our tests on ten faces, ionisation energies were on average 0.4 eV off in HSE06 and 0.8 in r²SCAN, and up to 1.1 and 1.7 too low (MgO), and seven faces' affinities 0.3 and 0.4 eV off on average, and up to 0.9 and 1.2; the surface energy is untested."}, "notes": ["The band edges are the crystal's own, and leave out the face's states in the gap.", "The cut isn't flat, but goes round some atoms.", "The cut breaks 11.6 La–O (2.38 to 2.44 Å) and 2.9 Sc–O (2.14 Å) bonds per nm², for the two new faces together.", "The slab is bare and stoichiometric. A learned potential (PET-OMat) chose its cut and starting positions, from which r²SCAN relaxed it, with its middle held. A reconstruction may have been missed.", "The remaining notes are on the crystal's structure and ground state.", "The gap in r²SCAN is typically 20 to 30% too narrow, by our tests."], "caution": "The crystal's structure or ground state is in some doubt; see the notes after the results.", "values": {"surface_energy_J_per_m2": 1.17, "ionisation_energy_eV": 5.56, "electron_affinity_eV": 1.04, "ionisation_energy_hse06_eV": 6.26, "electron_affinity_hse06_eV": 0.63, "gap_at_face_eV": 3.38, "filled_surface_states_above_valence_top_eV": 0.61, "empty_surface_states_below_conduction_bottom_eV": 0.53, "tensile_surface_stress_averaged_over_directions_N_per_m": 0.6, "outer_atoms_move_out_from_slab_middle_A": {"O": -0.13}}, "structure": {"cell": {"a": 10.007, "c": 11.429}, "sites": [["La", "18f", 0.0406, 0.2668, 0.2045], ["Sc", "3a", 0, 0, 0], ["Sc", "3b", 0, 0, 0.5], ["O", "18f", 0.0272, 0.1815, 0.8865], ["O", "18f", 0.0308, 0.2025, 0.4056]], "relaxed_in": "r²SCAN", "starting_structure": "a calculated one from the Materials Project", "slab": {"atoms": 100, "thickness_A": 23.9, "surface_cell": {"a": 6.92, "b": 10.01, "gamma": 90.0}}}, "ground_state": {"method": "r²SCAN", "program": "dft", "energy_above_hull_meV_per_atom": 44, "magnetic_order": "none"}, "notes_on_the_results": {"notes": ["The remaining notes are on the crystal's structure and ground state.", "Learned potentials relaxed some other structures of this formula and put them higher, and DFT didn't calculate them, so one may still be lower."]}, "run_times": {"this_property": ["The learned potential PET-OMat, first guess at the structure, which DFT may not use (20 atoms): 9 s on 4 vCPUs (AMD EPYC).", "The learned potential PET-OMat, screening and relaxations of candidate slabs, 5 runs: from 2.3 min (at most 128 atoms, 1 face) to 8.6 min (at most 128 atoms, 14 faces) on 16 vCPUs (AMD EPYC), summing to 25 min.", "r²SCAN relaxation in a fixed cell (100 atoms, 3 k-points, cell with vacuum, 7 steps): 54 s on 16 vCPUs (AMD EPYC).", "r²SCAN single point (100 atoms, 3 k-points, cell with vacuum): 28 s on 16 vCPUs (AMD EPYC).", "r²SCAN single point (20 atoms, 36 k-points): 12 s on 4 vCPUs (AMD EPYC 9R45).", "r²SCAN relaxation in a fixed cell, 5 runs (cell with vacuum): from 31 s (60 atoms, 6 k-points, 7 steps) to 2.1 min (160 atoms, 3 k-points, 7 steps) on 16 vCPUs, summing to 5.5 min.", "r²SCAN single point, 16 runs: from 16 s (60 atoms, 4 k-points, cell with vacuum) to 5.4 min (80 atoms, 48 k-points, cell with vacuum) on 16 vCPUs (AMD EPYC), summing to 21 min.", "r²SCAN single point, 3 runs (20 atoms): from 15 s to 19 s (both of those: 36 k-points) on 4 vCPUs (AMD EPYC), summing to 52 s.", "r²SCAN single point with band energies, 3 runs (cell with vacuum): from 71 s (80 atoms, 9 k-points, bands at 17 k-points) to 3.0 min (160 atoms, 3 k-points, bands at 11 k-points) on 16 vCPUs (AMD EPYC), summing to 6.0 min.", "r²SCAN single point with band energies (20 atoms, 3×3×3 k-mesh, bands at 1 k-point): 9 s on 4 vCPUs (AMD EPYC).", "HSE06 single point with band energies (20 atoms, 3×3×3 k-mesh, bands at 2 k-points): 73 s on 16 vCPUs (Intel Xeon).", "HSE06 single point, 3 runs (cell with vacuum): from 80 s (60 atoms, 4 k-points) to 2.9 min (100 atoms, 2 k-points) on 16 vCPUs (AMD EPYC), summing to 6.0 min.", "Together these used 18 vCPU-hours.", "These runs were for 6 cuts of its faces together."]}}